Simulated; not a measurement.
{"formula": "GeP2", "space_group": "Pbam", "property": "point defect", "of": {"defect": "As on P's site", "site": ["P", "4h", 0.1123, 0.6121, 0.5]}, "method": {"name": "HSE06 supercell at one k-point, with the atoms held where r²SCAN+rVV10 left them after a search in PBEsol, and corrected for its size", "program": "VASP 6.6.1, with our DFT code for the band gap and the permittivities, and pydefect 0.10.1 for the correction"}, "notes": ["Charges from +2 to −2 were calculated, in a supercell of 72 atoms whose images lie 10.1 Å apart. There, at one mean-value k-point, away from Γ, VASP relaxed 15 defect structures with PBEsol, and then, with r²SCAN+rVV10, the best at each charge that the defect held. A relaxation stops, often at its first step in the second functional, once it is predicted to gain under 4 meV more in the first or 8 meV in the second, and that gain is counted. One that runs out of steps may have up to 50 meV left. The size correction (after Kumagai and Oba) uses a static permittivity of 9.5 to 12.1 by axis. Of three sites it is on the one that is lowest at a charge of 0, by 0.16 and 0.18 eV in PBEsol. Its other charges were started only there, and on another site its levels may differ. Of the four sites that P has, only three were calculated.", "VASP then ran HSE06 on one of the defect's structures and on the perfect cell, with the atoms held. Those are the states that were stable in r²SCAN or might become so, and the hybrid hasn't tested any other charge. The valence-band top is the perfect cell's highest level, moved by r²SCAN's step from its k-point to the true top, and the gap of 1.6 eV is HSE06's by our DFT code.", "An electron that might trap itself beside it wasn't sought. Only the nearest neighbours are listed, so longer bonds may be left out.", "The remaining notes are on the crystal's structure and ground state.", "The gap in r²SCAN+rVV10 is typically 20 to 30% too narrow, by our tests."], "caution": "The crystal's structure or ground state is in some doubt; see the notes after the results.", "structure": {"cell": {"a": 10.056, "b": 14.477, "c": 3.504}, "sites": [["Ge", "4g", 0.0849, 0.1429, 0], ["Ge", "4h", 0.1978, 0.7686, 0.5], ["P", "4g", 0.1561, 0.2957, 0], ["P", "4g", 0.2242, 0.5486, 0], ["P", "4h", 0.0542, 0.8959, 0.5], ["P", "4h", 0.1123, 0.6121, 0.5]], "relaxed_in": "r²SCAN+rVV10", "starting_structure": "a guess, made by putting other elements into another crystal's structure, and relaxing or resizing it with learned potentials"}, "values": {"host_band_gap_eV": 1.64, "stable_charges": [0], "transition_levels": []}, "ground_state": {"method": "r²SCAN+rVV10", "program": "our DFT code", "energy_above_hull_meV_per_atom": 3, "magnetic_order": "none"}, "notes_on_the_results": {"notes": ["The defect is neutral at every Fermi level, with no level found in the gap. No positive state was found to be stable in the gap. No negative state was found to be stable in the gap.", "Counting from the valence-band top, the study from r²SCAN+rVV10's energies, in the same gap, has no level in the gap.", "At a charge of 0, it has 2 P at 2.40 Å and 1 Ge at 2.54 Å, where P had 2 P at 2.28 Å and 1 Ge at 2.42 Å.", "The remaining notes are on the crystal's structure and ground state.", "Learned potentials relaxed some other structures of this formula and put them higher, and DFT didn't calculate them, so one may still be lower."], "on_the_method": {"known_error": "This sort of defect wasn't checked systematically, but donors' levels deeper than 0.1 eV were 0.3 eV from measured ones on average, and anion vacancies' 0.5 eV."}}, "run_times": {"this_property": ["Our DFT code, r²SCAN single point (24 atoms, 20 k-points): 12 s on 4 vCPUs (AMD EPYC).", "Our DFT code, r²SCAN single point (24 atoms, 84 k-points): 12 s on 16 vCPUs (AMD EPYC).", "Our DFT code, r²SCAN single point with band energies, 2 runs (24 atoms, 20 k-points): 8 s (bands at 14 k-points) and 15 s (bands at 43 k-points) on 16 vCPUs (AMD EPYC).", "Our DFT code, r²SCAN single point with band energies, 2 runs (24 atoms, 20 k-points): 14 s (bands at 7 k-points) and 17 s (bands at 12 k-points) on 4 vCPUs (AMD EPYC).", "Our DFT code, HSE06 single point with band energies (24 atoms, 32 k-points, bands at 3 k-points): 3.4 min on 32 vCPUs (Intel Xeon).", "Our DFT code, r²SCAN single point with band energies (24 atoms, 32 k-points, bands at 4 k-points): 28 s on 4 vCPUs (Intel Xeon).", "Our DFT code, r²SCAN DFPT Γ-point phonons, permittivity and Born charges with their ground state (24 atoms, 60 k-points, further k-points of its own for the field's response): 7.1 min on 16 vCPUs (Intel Xeon).", "pydefect, finite-size charge corrections, 11 runs: 2 to 4 s each on 4 vCPUs (AMD EPYC), summing to 33 s.", "Its runs, timed or not, include those on the perfect crystal, and the semilocal search for the defect's structures."]}}